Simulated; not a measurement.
{"formula": "Li3Cr4O8", "space_group": "R-3m", "property": "refractive index and optical absorption", "method": {"name": "r²SCAN+U by independent particles, moved to HSE06's gap, without excitons, local fields, phonons or spin–orbit coupling", "program": "dft", "known_error": "We have no test on magnets, and in our tests on 54 other crystals with direct gaps over 1.2 eV, it missed the refractive index measured below the gap by 3% on average."}, "notes": ["HSE06 can hold up moments and open a false gap in a compound that is really a metal, as many with one d electron or a mixed valence are.", "The onsets share the error of HSE06's gap. In our tests on 44 magnetic insulators of 3d metals, HSE06 missed the measured gap, mostly an edge of absorption, by 0.7 eV on average, and was usually too wide.", "The remaining notes are on the crystal's structure and ground state.", "In our tests on oxides, the gap in r²SCAN with a U missed measured ones by 0.5 eV on average, and was about as often too wide as too narrow.", "r²SCAN+U can choose the wrong magnetic order, or give one to a crystal that really has none."], "caution": "Some of these results are doubtful; see the notes after them.", "values": {"refractive_index_at_long_wavelengths": 2.21, "electronic_permittivity": 4.91, "refractive_index_at_589_nm": 2.95, "refractive_index_at_589_nm_by_polarisation": {"across c": 3.38, "along c": 2.12}, "birefringence_at_long_wavelengths": 0.421, "birefringence_at_589_nm": 1.757, "abbe_number": null, "onset_of_direct_absorption_at_1_per_μm_eV": 2.05, "onset_above_band_gap_eV": 0.05, "onset_of_direct_absorption_at_10_per_μm_eV": 2.15, "direct_absorption_at_589_nm_per_μm": 6.3, "efficiency_of_an_ideal_solar_cell_0.5_μm_thick_by_direct_absorption_percent": 20.0}, "structure": {"cell": {"a": 5.794, "c": 14.407}, "sites": [["Li", "9d", 0.5, 0, 0.5], ["Cr", "3a", 0, 0, 0], ["Cr", "9e", 0.5, 0, 0], ["O", "6c", 0, 0, 0.2582], ["O", "18h", 0.1607, 0.8393, 0.0718]], "relaxed_in": "r²SCAN+U (U = 1 eV on Cr)", "starting_structure": "a calculated one from the Materials Project"}, "ground_state": {"method": "r²SCAN+U", "program": "dft", "energy_above_hull_meV_per_atom": 40, "magnetic_order": "antiferromagnetic"}, "notes_on_the_results": {"notes": ["Every transition is moved up by 1.52 eV, which makes the least direct gap 2.05 eV, as in HSE06. The band gap in HSE06 is 2.01 eV, and without phonons nothing is absorbed between the two.", "The transition across r²SCAN+U's least direct gap is weak: its Kane energy 2|p|²/m is 0.02 eV, as a mean over polarisations (0.03 across c and 0.00 along c). No transition at that point up to 3.0 eV higher has a mean Kane energy of 1 eV. But absorption is strong just above that gap, so the transition across the least direct gap doesn't describe the edge.", "Some polarisation reaches 1 per μm at 2.05 eV, and at 2.15 eV all of them do, a spread of 0.10 eV. By axis, it is first reached at 2.05 eV across c and 2.14 eV along c.", "Up to 9 eV, the mean ε₂, smoothed by 0.1 eV, has 5 peaks, of which the lowest in energy and the most prominent are 4.3 at 2.2 eV, 0.63 at 3.5 eV, 3.1 at 5.7 eV and 6.6 at 8.1 eV.", "Light of 589 nm lies above the direct gap, so the index there is the real part of a complex one, which we haven't tested and which can change fast with the wavelength. The mean index doesn't rise from 656 nm to 486, where it is 2.51 and 2.06, so it has no Abbe number.", "The mean indices, the absorption, its onsets and the efficiency are from n and k averaged over the three principal polarisations, whose permittivities are the eigenvalues of the complex tensor. The electronic permittivity is the mean of those eigenvalues in the static limit, and so needn't be the mean index squared. At 589 nm the three polarisations have indices of 2.12, 2.85 and 3.87, and coefficients 4πk/λ of 0.47, 0.76 and 18 per μm. The calculated state has less symmetry than the space group, so the principal polarisations aren't those that the space group singles out, and this spectrum is that of one domain. A figure across c is from ε averaged over that plane. The onsets that are given for single polarisations are for linear ones, which needn't be these. Where the polarisations differ much, a real film or powder can be far from their mean, depending on its grains' size and orientation.", "Sunlight (AM1.5G) offers 14.4 mA/cm² above the band gap of 2.01 eV, of which a film 500 nm thick on a mirror, with no reflection at its front, absorbs 12.7. With only the radiative loss of a perfect absorber with that gap, a film's efficiency would be 20.0%. That is as uncertain as the absorption near the edge.", "The shift exceeds the gap that it corrects, so the strength of the absorption near the edge is uncertain. Where that absorption is strong, the index is uncertain too, even at long wavelengths. In a magnet one shift for all transitions is crude, and those within an ion's own shell, which colour many such crystals, are missing. Its magnetic order, with its orbitals, has less symmetry than the given structure, and so adds to any difference between polarisations. Domains, or warmth, would average that part out.", "The order of its spins splits polarisations that the given structure makes alike, so the spread of the onsets is unsure, and the birefringence may owe something to that order.", "The remaining notes are on the crystal's structure and ground state.", "In its magnetic order, a distortion shifts atoms by up to 0.03 Å, which is averaged out in the structure that is given."]}, "run_times": {"this_property": ["HSE06 single point with band energies (30 atoms, 24 k-points, bands at 4 k-points, spin-polarised): 81 s on 16 vCPUs (Intel Xeon).", "r²SCAN+U single point with independent-particle optics (30 atoms, 392 k-points, 98-point k-mesh for the optics, 223 bands, k·p interpolation between the k-points, spin-polarised): 3.1 min on 16 vCPUs (Intel Xeon).", "r²SCAN+U single point with independent-particle optics (30 atoms, 392 k-points, 1 k-point for the optics, 76 empty bands, spin-polarised): 11 min on 16 vCPUs (Intel Xeon).", "Together these used 4.2 vCPU-hours."]}}